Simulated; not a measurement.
{"formula": "K4Zr5O12", "space_group": "P-3m1", "property": "relaxed structure and formation energy", "method": {"name": "r²SCAN", "program": "dft", "known_error": "On oxides and halides in our tests, it missed measured formation enthalpies by 0.07 eV per atom and volumes by 1% on average. Its competing phases and elements may have used any of our builds. Put on one zero, their energies agreed within 0.13 meV per atom in nine of ten, but about one magnetic run in fifty ended in another state."}, "notes": ["The hull is built from a list of measured and predicted phases of these elements, in the same method. Most of those were relaxed by a learned potential and then loosely by DFT, which in a few left the potential's cell as it was.", "In our tests the cohesive energies of 22 transition metals missed by 0.4 eV per atom on average, and a compound carries its elements' errors in proportion.", "A label such as K1 counts that element's sites, in the structure's order.", "The formation energy is relative to bcc K, ω-Zr (lower in r²SCAN than its usual form) and O₂ molecules.", "Our list of phases has no other structure of this formula, so none was compared.", "The gap in r²SCAN is typically 20 to 30% too narrow, by our tests."], "caution": "Some of these results are doubtful; see the notes after them.", "values": {"formation_energy_eV_per_atom": -3.19, "energy_above_hull_meV_per_atom": 0, "cohesive_energy_eV_per_atom": 6.33, "band_gap_eV": 3.69, "gap_is_direct": true, "least_direct_gap_eV": 3.69, "density_g_per_cm3": 4.34, "volume_Å3_per_atom": 14.66, "magnetic_order": "none", "dimensions_of_bonding": 3, "is_polar": false, "nearest_neighbours_Å": {"Zr–O": 1.97, "K–O": 2.67}, "neighbours": {"K1": "9 O (3 at 2.67 and 6 at 2.97 Å)", "K2": "12 O (6 at 2.92, 3 at 2.98 and 3 at 3.29 Å) [KO₁₂ cuboctahedron]", "Zr1": "6 O at 2.10 Å [ZrO₆ octahedron]", "Zr2": "6 O (3 at 2.06 and 3 at 2.21 Å) [ZrO₆ trigonal prism]", "Zr3": "6 O (3 at 1.97 and 3 at 2.31 Å) [ZrO₆ octahedron, uneven bonds, angles 73 to 97°]", "O1": "2 Zr at 1.97 and 2.10 Å (173° apart) and 4 K (1 at 2.67, 2 at 2.92 and 1 at 2.98 Å)", "O2": "3 Zr (1 at 2.06, 1 at 2.21 and 1 at 2.31 Å) and 3 K (2 at 2.97 and 1 at 3.29 Å)"}, "shortest_distances_of_other_pairs_Å": {"Zr–Zr": 3.22, "K–Zr": 3.36, "K–K": 3.74}, "lowest_mixture_of_other_formulas": [{"formula": "K2Zr2O5", "space_group": "Pnna", "share_of_atoms": 0.857, "formation_energy_eV_per_atom": -3.067, "structure_is_from": "the Materials Project"}, {"formula": "ZrO2", "space_group": "P2_1/c", "share_of_atoms": 0.143, "formation_energy_eV_per_atom": -3.742, "structure_is_from": "the Materials Project"}], "energy_above_that_mixture_meV_per_atom": -27}, "measured": ["Measured at an unlisted temperature: a = 5.821 Å and c = 10.437 Å (Gatehouse and Nesbit, Journal of Solid State Chemistry 31, 53, 1980; COD 1527401). The relaxed volume is 0.5% larger. In the measured cell, the relaxed fractional coordinates put every atom within 0.02 Å of its measured place.", "Measured: volume 14.58 Å³/atom (diffraction)."], "structure": {"cell": {"a": 5.829, "c": 10.462}, "sites": [["K", "2c", 0, 0, 0.3213], ["K", "2d", "1/3", "2/3", 0.1127], ["Zr", "1a", 0, 0, 0], ["Zr", "2d", "1/3", "2/3", 0.4759], ["Zr", "2d", "1/3", "2/3", 0.7836], ["O", "6i", 0.165, 0.835, 0.8785], ["O", "6i", 0.4905, 0.5095, 0.6226]], "relaxed_in": "r²SCAN", "before_relaxation": {"source": "a measured one from the Crystallography Open Database", "space_group": "P-3m1", "cell": {"a": 5.821, "c": 10.437}, "sites": [["K", "2c", 0, 0, 0.322], ["K", "2d", "1/3", "2/3", 0.1138], ["Zr", "1a", 0, 0, 0], ["Zr", "2d", "1/3", "2/3", 0.476], ["Zr", "2d", "1/3", "2/3", 0.7839], ["O", "6i", 0.1651, 0.8349, 0.8788], ["O", "6i", 0.4905, 0.5095, 0.6228]]}}, "notes_on_the_results": {"notes": ["A learned potential took the relaxation's first steps, and DFT finished it. Its relaxation looked for no distortion of lower symmetry, except any that an order of spins or orbitals brings. A separate calculation of its harmonic phonons, in the same method, gave an imaginary mode. That may mean that the crystal would distort at 0 K. These values are for the structure as given.", "Through its 6 O, Zr1 shares corners with 6 Zr (Zr–O–Zr 173°). Through its 6 O, Zr2 shares a face with 1 Zr, edges with 3 Zr, and corners with 3 Zr (Zr–O–Zr 163°). Through its 6 O, Zr3 shares a face with 1 Zr, and corners with 6 Zr (Zr–O–Zr 163 to 173°). That count leaves out K.", "The relaxed crystal is itself among the listed phases, one from the Materials Project, and the Materials Project or the COD lists a sample in its space group.", "No moments survive from a start with parallel spins.", "The band gap is direct, at Γ."]}, "run_times": {"relaxation_and_ground_state": ["The learned potential PET-MAD, first guess at the structure, which DFT may not use (21 atoms): 12 s on 4 vCPUs (AMD EPYC).", "r²SCAN single point, 2 runs (21 atoms): 12 s (36 k-points, spin-polarised) and 17 s (196 k-points) on 4 vCPUs (AMD EPYC).", "r²SCAN relaxation (21 atoms, 36 k-points, 6 steps): 16 s on 4 vCPUs (AMD EPYC).", "r²SCAN single point with band energies (21 atoms, 36 k-points, bands at 46 k-points): 7 s on 16 vCPUs (AMD EPYC).", "r²SCAN single point with band energies (21 atoms, 36 k-points, bands at 4 k-points): 8 s on 4 vCPUs (AMD EPYC).", "Together these used 6.2 vCPU-minutes."]}}